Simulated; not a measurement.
{"formula": "CaV3O5", "space_group": "P2_1/m", "property": "effective masses", "method": {"name": "r²SCAN+U without spin–orbit coupling or phonons, as the bare bands' conductivity masses, averaged over each edge's carriers at 300 K", "program": "The DFT code and BoltzTraP2 26.3.1"}, "notes": ["A carrier's mass is the harmonic mean over directions.", "The distance to the next band is the least at one k-point, among the states within 0.1 eV of the edge.", "The moments are held in their order, which a real crystal may have lost at 300 K. Another order, even of nearly the same energy, can halve or double a heavy mass.", "Values are capped at 50 mₑ. A heavier mass is only rough, and the interpolation's noise can make it far too light.", "These masses can depend strongly on the U, and with the same U two codes differed by a quarter in one of our tests. Real carriers in such a crystal may hop as small polarons, which are left out.", "The remaining notes are on the crystal's structure and ground state.", "In our tests on oxides, the gap in r²SCAN with a U missed measured ones by 0.5 eV on average, and was about as often too wide as too narrow.", "r²SCAN+U can choose the wrong magnetic order, or give one to a crystal that really has none.", "With a U, an order of the d orbitals can distort a crystal far more than it really does."], "caution": "Some of these results are doubtful; see the notes after them.", "structure": {"cell": {"a": 3.021, "b": 12.601, "c": 5.171, "beta": 105.33}, "sites": [["Ca", "2e", 0.4722, 0.25, 0.9639], ["V", "2a", 0, 0, 0], ["V", "4f", 0.2716, 0.6089, 0.539], ["O", "2e", 0.8116, 0.25, 0.619], ["O", "4f", 0.0904, 0.1408, 0.2037], ["O", "4f", 0.3643, 0.0485, 0.7135]], "relaxed_in": "r²SCAN+U (U = 1 eV on V)", "starting_structure": "a calculated one from the Open Quantum Materials Database"}, "values": {"electron_mass_mₑ": 2.6, "electron_masses_by_direction_mₑ": {"at 26° from c": 1.0, "along b": 6.3, "at 26° from the normal to the bc plane": "over 50"}, "electron_density_of_states_mass_mₑ": 7.5, "effective_density_of_conduction_states_at_300_K_per_cm3": 5.1e+20, "distance_to_the_next_conduction_band_of_its_spin_eV": 0.0, "hole_mass_mₑ": 3.5, "hole_masses_by_direction_mₑ": {"at 26° from c": 1.4, "along b": 6.8, "at 26° from the normal to the bc plane": "over 50"}, "hole_density_of_states_mass_mₑ": 6.7, "effective_density_of_valence_states_at_300_K_per_cm3": 4.3e+20, "distance_to_the_next_valence_band_of_its_spin_eV": 0.0}, "ground_state": {"method": "r²SCAN+U", "program": "dft", "energy_above_hull_meV_per_atom": 16, "magnetic_order": "antiferromagnetic"}, "notes_on_the_results": {"notes": ["Electrons: 1.00 mₑ at 26° from c, 6.26 along b and 230 at 26° from the normal to the bc plane, with a harmonic mean of 2.57. Their density-of-states mass, with all bands and valleys, is 7.46 mₑ. At the edge's own wavevector, the next band of its spin lies 0.16 eV higher. Among the states within 0.1 eV of the edge, that vertical distance falls to zero.", "Holes: 1.42 mₑ at 26° from c, 6.85 along b and 250 at 26° from the normal to the bc plane, with a harmonic mean of 3.51. Their density-of-states mass, with all bands and valleys, is 6.66 mₑ. At the edge's own wavevector, the next band of its spin lies 0.10 eV lower. Among the states within 0.1 eV of the edge, that vertical distance falls to zero.", "The gap of these bands, 0.41 eV, is well under HSE06's, 1.37, but HSE06 can overstate the gaps of such compounds, so either may be the nearer.", "The real crystal may be a metal, without these band edges.", "The magnetic cell is twice as large as the crystal's primitive cell. That folds the bands, so the next band can be the same one, brought from another wavevector.", "The remaining notes are on the crystal's structure and ground state.", "The crystal's relaxation began in space group Cmcm with 18 atoms in the primitive cell, and didn't keep that symmetry."], "on_the_method": {"known_error": "We have no test on magnets or on bands as narrow as its holes', whose masses depend strongly on the functional and the U, and whose real carriers often hop as small polarons."}}, "run_times": {"this_property": ["r²SCAN+U single point with band energies, 5 runs (36 atoms, 96 k-points, spin-polarised): from 46 s (bands at 54 k-points) to 2.6 min (bands at 260 k-points) on 16 vCPUs (AMD EPYC), summing to 11 min.", "BoltzTraP2, band interpolation and Boltzmann transport (36 atoms, 18 bands, 554 irreducible k-points): 8 s on 4 vCPUs (Intel Xeon).", "Together these used 2.9 vCPU-hours."]}}